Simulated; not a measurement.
{"formula": "Mg9In2Al", "space_group": "P4/mmm", "property": "optical response and colour of a metal", "method": {"name": "r²SCAN", "program": "dft", "known_error": "In our tests on 21 metals, its reflectance near 633 nm missed the measured one by 4 percentage points in the median, but by 19 to 28 in copper, TiN and AuAl₂, and in an earlier test by 38 in VN."}, "notes": ["The spectrum is that of independent particles, without local fields or spin–orbit coupling. The free electrons' damping isn't calculated, but taken as 0.1 eV. The transitions between bands are smeared by 0.1 eV, and their lifetimes, which would smooth peaks and dips, are left out.", "A reflectance is a flat surface's at normal incidence, and the colour is that of its mirror reflection in daylight. They and ε are means over polarisations. The film is free-standing and has that mean ε, and the sunlight is AM1.5G. The sphere is far smaller than the wavelength, and a value for a range is a mean over photon energy. The dip is the lowest clear local minimum from 390 to 750 nm, and its place is only rough.", "The lowest plasmon is taken as the first energy at which ε₁ rises through zero with an ε₂ under 2, or under 5 if that zero is sharp. The strongest peak of energy loss can lie far higher. Over 8 eV ε₁ often grazes zero, so the plasmon can be many eV wide, and another zero could have counted. Its energy hasn't been tested against measurement."], "structure": {"cell": {"a": 4.423, "c": 13.31}, "sites": [["Mg", "1a", 0, 0, 0], ["Mg", "2e", 0, 0.5, 0.5], ["Mg", "2g", 0, 0, 0.3308], ["Mg", "4i", 0, 0.5, 0.1605], ["In", "2h", 0.5, 0.5, 0.331], ["Al", "1c", 0.5, 0.5, 0]], "relaxed_in": "r²SCAN", "starting_structure": "a calculated one from the Alexandria database"}, "values": {"unscreened_plasma_energy_of_free_electrons_eV": 7.55, "least_unscreened_plasma_energy_over_polarisations_eV": 7.27, "polarisation_of_plasmon_and_onset": "none, as they are those of the mean ε", "lowest_plasmon_eV": 11.61, "interband_onset_eV": null, "reflectance_percent": {"450 nm": 84, "550 nm": 82, "633 nm": 83, "650 nm": 83}, "permittivity_at_633_nm": {"ε1": -27, "ε2": 17}, "dip_in_reflectance": {"wavelength_nm": 570, "reflectance_percent": 82}, "interband_ε2": {"0.5 eV": 68, "0.75 eV": 25, "1 eV": 61, "1.25 eV": 65, "1.5 eV": 28, "2 eV": 16, "3 eV": 5.8, "5 eV": 0.98}, "plasmonic_quality_−ε1/ε2_at_633_nm": 1.6, "colour_CIELAB": {"L*": 93, "a*": 0, "b*": -1, "C*": 1}, "sunlight_absorbed_by_an_opaque_piece_percent": 16, "daylight_through_a_10_nm_film_percent": 18, "width_of_hyperbolic_range_eV": 0.0, "absorption_of_a_small_sphere_in_water_um2_per_um3": {"400 to 700 nm": 7.0, "700 to 1350 nm": 1.6}, "mean_interband_ε2_from_800_to_2500_nm": 46}, "ground_state": {"method": "r²SCAN", "program": "dft", "energy_above_hull_meV_per_atom": 9, "magnetic_order": "none"}, "notes_on_the_results": {"notes": ["The free electrons' plasma energy is 7.55 eV (7.7 across c and 7.3 along c). With the transitions between bands, the lowest plasmon lies at 11.61 eV, where the mean ε₁ rises through zero and ε₂, with the free electrons' part, is 0.07.", "Up to 8 eV, the mean ε₂ of the transitions between bands has a local peak of 70 at 1.2 eV. It is already over 1 at 0.3 eV, the lowest energy that is looked at, so no onset is given. A clear window, in which it stays under 1 just above the plasmon, is looked for only where the plasmon lies under 5 eV.", "The absorption of a small sphere of it in water has no strong, clear peak between 0.5 and 5 eV, but rises to 155 μm² per μm³ by 5 eV. The sphere's plasmon needs ε₁ near −3.5 and a small ε₂."]}, "run_times": {"this_property": ["r²SCAN single point with independent-particle optics (12 atoms, 256 k-points, 128-point k-mesh for the optics, 139 bands, k·p interpolation between the k-points): 2.4 min on 4 vCPUs (AMD EPYC)."]}}